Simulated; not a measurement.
{"formula": "Ca2Rh4ZnGa3", "space_group": "P-4m2", "property": "relaxed structure and formation energy", "method": {"name": "r²SCAN", "program": "dft", "known_error": "On alloys and other crystals with few anions or none in our tests, it missed measured formation enthalpies by 0.05 eV per atom and volumes by 1.5% on average. Its competing phases and elements may have used any of our builds. Put on one zero, their energies agreed within 0.13 meV per atom in nine of ten, but about one magnetic run in fifty ended in another state."}, "notes": ["A learned potential took the relaxation's first steps, and DFT finished it. No distortion of lower symmetry was looked for, except any that an order of spins or orbitals brings, so the crystal may be unstable against one.", "The hull is built from a list of measured and predicted phases of these elements, in the same method. Most of those were relaxed by a learned potential and then loosely by DFT, which in a few left the potential's cell as it was.", "In our tests the cohesive energies of 22 transition metals missed by 0.4 eV per atom on average, and a compound carries its elements' errors in proportion.", "The states at the Fermi level are averaged over about 0.1 eV.", "A label such as Rh1 counts that element's sites, in the structure's order.", "The formation energy is relative to fcc Ca, fcc Rh, hcp Zn and α-Ga.", "Our list of phases has no other structure of this formula, so none was compared."], "structure": {"cell": {"a": 4.272, "c": 9.841}, "sites": [["Ca", "2g", 0, 0.5, 0.2407], ["Rh", "1a", 0, 0, 0], ["Rh", "1b", 0.5, 0.5, 0], ["Rh", "2g", 0, 0.5, 0.6265], ["Zn", "1c", 0.5, 0.5, 0.5], ["Ga", "1d", 0, 0, 0.5], ["Ga", "2g", 0, 0.5, 0.8755]], "relaxed_in": "r²SCAN", "before_relaxation": {"source": "a calculated one from the Alexandria database", "space_group": "P-4m2", "cell": {"a": 4.311, "c": 9.95}, "sites": [["Ca", "2g", 0, 0.5, 0.2403], ["Rh", "1a", 0, 0, 0], ["Rh", "1b", 0.5, 0.5, 0], ["Rh", "2g", 0, 0.5, 0.6284], ["Zn", "1c", 0.5, 0.5, 0.5], ["Ga", "1d", 0, 0, 0.5], ["Ga", "2g", 0, 0.5, 0.876]]}}, "values": {"formation_energy_eV_per_atom": -0.701, "energy_above_hull_meV_per_atom": 28, "cohesive_energy_eV_per_atom": 4.29, "band_gap_eV": 0.0, "states_at_fermi_level_per_eV_per_atom": 0.32, "unenhanced_sommerfeld_coefficient_mJ_per_K2_per_mol_of_atoms": 0.75, "density_g_per_cm3": 7.08, "volume_Å3_per_atom": 17.96, "magnetic_order": "none", "dimensions_of_bonding": 3, "is_polar": false, "nearest_neighbours_Å": {"Rh–Ga": 2.45, "Rh–Zn": 2.47, "Ca–Rh": 3.19}, "neighbours": {"Ca": "8 Rh (4 at 3.19 and 4 at 3.29 Å), 6 Ga (4 at 3.23 and 2 at 3.33 Å) and 2 Zn at 3.33 Å", "Rh1 and Rh2": "4 Ga at 2.46 Å, 4 Rh at 3.02 Å and 4 Ca at 3.19 Å [distorted cuboctahedron]", "Rh3": "3 Ga (1 at 2.45 and 2 at 2.47 Å), 2 Zn at 2.47 Å and 4 Ca at 3.29 Å", "Zn": "4 Rh at 2.47 Å, 4 Ga at 3.02 Å and 4 Ca at 3.33 Å", "Ga1": "4 Rh at 2.47 Å, 4 Zn at 3.02 Å and 4 Ca at 3.33 Å", "Ga2": "5 Rh (1 at 2.45 and 4 at 2.46 Å) and 4 Ca at 3.23 Å"}, "shortest_distances_of_other_pairs_Å": {"Ga–Ga": 3.89}, "lowest_mixture_of_other_formulas": [{"formula": "CaRhGa", "space_group": "P4/nmm", "share_of_atoms": 0.6, "formation_energy_eV_per_atom": -0.764, "structure_is_from": "Alexandria"}, {"formula": "Rh2ZnGa", "space_group": "Fm-3m", "share_of_atoms": 0.4, "formation_energy_eV_per_atom": -0.676, "structure_is_from": "the Materials Project"}], "energy_above_that_mixture_meV_per_atom": 28}, "notes_on_the_results": {"notes": ["No lower state came from starting with parallel spins."]}, "run_times": {"relaxation_and_ground_state": ["The learned potential PET-MAD, first guess at the structure, which DFT may not use (10 atoms): 15 s on 4 vCPUs (AMD EPYC).", "r²SCAN single point, 5 runs (10 atoms): from 14 s (192 k-points, light settings) to 25 s (192 k-points, spin-polarised, light settings) on 4 vCPUs (AMD EPYC), summing to 1.7 min.", "r²SCAN relaxation (10 atoms, 216 k-points, 5 steps): 27 s on 4 vCPUs (AMD EPYC).", "r²SCAN relaxation (10 atoms, 486 k-points, 4 steps): 14 s on 16 vCPUs (AMD EPYC).", "r²SCAN single point with band energies (10 atoms, 256 k-points, bands at 126 k-points): 14 s on 16 vCPUs (AMD EPYC).", "Together these used 17 vCPU-minutes."]}}